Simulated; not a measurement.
{"material": "amorphous As₃₆Ge₃₂Se₃₂", "family": "selector and phase-change alloys", "design": {"base": "As", "second": "Ge", "second_percent": 32, "third": "Se", "third_percent": 32, "fourth": null, "fourth_percent": 0}, "nominal_atomic_percent": {"As": 36.0, "Ge": 32.0, "Se": 32.0}, "method": "A learned potential (a NEP) cooled 6 melts of about 100 atoms (starting temperature 1200 K) at 0.7 K/ps, under 0.3 GPa, and another, PET-MAD, annealed them. r²SCAN+rVV10 then relaxed each glass's atoms and volume at 0 K. The melts were cooled under a load, which was chosen to bring six trial glasses near their measured densities. So fast a quench leaves more disorder than a real glass has, and the composition may really crystallise or unmix. VASP then calculated the cells in r²SCAN+rVV10 at one k-point, without spin. A cell counts as relaxed if no force is over 0.15 eV/Å. A learned potential proposes how the ions follow a strain or a field, and directions in which it slides are pinned. That can leave one cell's modulus a fifth too high. The moduli are Voigt's averages, an upper bound. Neighbours are counted within 0.4 Å of the sum of their covalent radii but not across four-membered rings, and their means are over the atoms. The mean bond length averages each kind of bond's median. The formation energy is from the elements' crystals and molecules, whose runs had their own cutoff and k-meshes, with no correction. The electrons' responses are plain r²SCAN's. The spectrum is of independent electrons on a finer mesh, with the empty bands raised by HSE06's shift. Tauc's line is fitted where α is 100,000 to 400,000 per cm. The index is at 1550 nm, from that spectrum alone. The index leaves out the defects' absorption, below the Tauc gap or under 0.25 eV in r²SCAN. A nearly gapless cell's index can be a fifth from the others'.", "check_against_measurements": {"summary": "Against measurements on chalcogenide films and glasses, this method's mean error, and its root-mean-square error in a change, were: density 3% low and 4% (32 cases, and 1 with no value); Young's modulus 14% low and 20% (32 cases); index 7% high and 11% (18 cases); dielectric constant κ 4% high and 24% (8 cases, and 2 with no value); Tauc gap 22% low and 29% (27 cases). Over amorphous materials of all sorts, they were 1% high and 2% for 50 bond lengths, and 1% high and 13% for 53 coordination numbers. Between like materials the Tauc gap did no better than predicting no change. There were too few cases to judge dielectric constant κ. No formation energy or thermal conductivity was compared.", "properties": {"density": {"bar": "met", "least_change_taken_as_resolved": "10%"}, "Young's modulus": {"bar": "missed, with an error in a change of 20%, against a bar of 13% and 44% for predicting no change", "least_change_taken_as_resolved": "22%"}, "refractive index": {"bar": "missed, with an error in a change of 11%, against a bar of 3.5% and 22% for predicting no change", "least_change_taken_as_resolved": "13%"}, "mean bond length": {"bar": "missed, with an error in a change of 2.7% among films, against a bar of 2% and 22% for predicting no change", "least_change_taken_as_resolved": "4%"}, "mean coordination number": {"bar": "missed, with an error in a change of 13% (15% among films), against a bar of 10% and 69% for predicting no change", "least_change_taken_as_resolved": "17%"}}, "failed": {"Tauc gap, between like materials": "an error in a change of 29%, against a bar of 9% and 24% for predicting no change"}}, "remarks": ["Tauc's line is fitted to the cells' mean r²SCAN spectrum of independent electrons, raised by that much, where α is 100,000 to 400,000 cm⁻¹."], "caution": "Some of these results are doubtful; see the notes after them.", "density_g_per_cm3": {"mean": 4.7, "standard_error": 0.041, "cells": 6}, "youngs_modulus_gpa": {"mean": 29.184, "standard_error": 0.528, "cells": 6}, "refractive_index": {"mean": 3.563, "standard_error": 0.07, "cells": 4}, "static_dielectric_constant": {"mean": 16.433, "standard_error": 0.904, "cells": 4}, "tauc_gap_ev": {"mean": 0.918, "standard_error": 0.087, "cells": 4}, "mean_coordination": {"mean": 2.997, "standard_error": 0.006, "cells": 6}, "mean_bond_length_angstrom": {"mean": 2.455, "standard_error": 0.003, "cells": 6}, "formation_energy_ev_per_atom": {"mean": -0.03, "standard_error": 0.004, "cells": 6}, "reuss_lower_bound_on_youngs_modulus_gpa": 26.884, "neighbours": {"As": {"As": {"number": 1.583, "median_distance_angstrom": 2.483}, "Ge": {"number": 1.241, "median_distance_angstrom": 2.488}, "Se": {"number": 0.241, "median_distance_angstrom": 2.416}}, "Ge": {"As": {"number": 1.396, "median_distance_angstrom": 2.488}, "Ge": {"number": 0.5, "median_distance_angstrom": 2.523}, "Se": {"number": 1.875, "median_distance_angstrom": 2.413}}, "Se": {"As": {"number": 0.271, "median_distance_angstrom": 2.416}, "Ge": {"number": 1.875, "median_distance_angstrom": 2.413}}}, "spectrum": {"note": "Near and below the gap it includes the defect states that so fast a quench leaves.", "photon_energy_ev": [0.4, 0.9, 1.4, 1.9, 2.4, 2.9, 3.4, 3.9], "epsilon_2": [0.0, 1.237, 3.487, 5.788, 8.17, 10.051, 11.261, 12.037]}, "notes_on_the_results": {"remarks": ["Cell 4's response to a field is kept, but is doubtful. Its gap in r²SCAN is under 0.25 eV on the spectrum's finer mesh, and defect levels often inflate such a cell's ε∞, which here is 12.5.", "Where a cell's gap on that mesh is over 0.25 eV, ε∞ is 11.3, 9.8, 11.2.", "HSE06's highest filled and lowest empty levels at Γ, which may be a defect's, lie 0.78, 0.98, 1.21, 0.57 eV apart in the cells. It puts the six levels on each side of the gap 0.37 eV further apart, on average, than r²SCAN does.", "The cells' own indices are 3.654, 3.365, 3.545, 3.680, and those cells' mean density is 4.688 g/cm³."]}, "run_times": ["melt and quench on a learned NEP in LAMMPS, and an anneal on PET-MAD-S 1.6, 6 runs (100 atoms): 1,118 to 1,143 s each on 4 vCPUs (AMD EPYC).", "r²SCAN+rVV10 relaxation in VASP, 6 runs (100 atoms): 440 to 1,942 s each on 16 vCPUs (AMD EPYC, Intel Xeon).", "r²SCAN response to a field in VASP, 4 runs (100 atoms): 1,127 to 3,654 s each on 16 vCPUs (AMD EPYC, Intel Xeon).", "r²SCAN+rVV10 force constants in VASP, 4 runs (100 atoms): 483 to 1,211 s each on 16 vCPUs (AMD EPYC).", "r²SCAN+rVV10 elastic constants in VASP, 6 runs (100 atoms): 707 to 1,396 s each on 16 vCPUs (AMD EPYC, Intel Xeon).", "HSE06 levels in VASP, 4 runs (100 atoms): 128 to 197 s each on 16 vCPUs (AMD EPYC).", "r²SCAN optical spectrum in VASP, 4 runs (100 atoms): 329 to 704 s each on 16 vCPUs (AMD EPYC, Intel Xeon)."]}